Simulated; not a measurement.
{"title": "On bare amorphous Al₂O₃, MoF₆ hands one F to one Al atom, while the rest of it bonds to an O atom", "sort": "barrier of a ligand's transfer to an oxide", "process": "A model of a step in thermal atomic layer etching. Materials and reagents are varied systematically, so this pair needn't be a known or workable etch.", "equation": "O* + MoF₆ → O–MoF₅* + F*", "notation": "A star marks what is bound to the surface. Each gas is the one written molecule, though some would condense or form dimers, as those of Al and Ga do strongly.", "surface": "bare amorphous Al₂O₃. The reacting atom is one of the top Al atoms, chosen for its low coordination. It starts with 3 O as neighbours. Only paths that hand the ligand to that atom were searched.", "series": [{"series": "On oxides, MoF₆ hands one F to a metal atom, while the rest of it bonds to an O atom", "what_changes": "the surface", "here": "bare amorphous Al₂O₃"}, {"series": "On bare amorphous Al₂O₃, a reagent hands one F to one Al atom, while the rest of it bonds to an O atom", "what_changes": "the reagent", "here": "MoF₆"}], "method": {"slab": "The slab was cut from a glass that the learned potential PET-MAD-S 1.6 quenched from the melt, and that r²SCAN+rVV10 relaxed to zero stress. Its lower part is held, and carries three split water molecules. That potential placed the water, and annealed the slab, and r²SCAN+rVV10 then chose among several forms. For this record DFT relaxed all but the 52 held atoms of the slab's 99 (Al₃₆H₆O₅₇), in a periodic cell of 10.36 by 10.70 Å at 90° (1.11 nm²) that is 27.5 Å high.", "dft": "Plane-wave PAW DFT, with a cutoff of 570 eV (around which the plane waves fade out), the Γ point alone, Gaussian smearing of 0.02 eV and a dipole correction. Each gas is one molecule in a box, at the same cutoff. Structures were converged on r²SCAN+rVV10's own forces, to 0.03 eV/Å unless a doubt says otherwise, by our optimiser, in which a learned potential only chooses the next point. Each energy is then a single point with a search for lower electronic states, magnetic ones included. The values in HSE06-D3(BJ), rev-vdW-DF2 and RPBE are such single points on r²SCAN+rVV10's structures, and not those methods' own minima or saddles. RPBE has no dispersion term, so can put a state that dispersion binds, as it does a large adsorbed molecule, far too high.", "search": "Paths were searched with the potential PET-MAD (PET-MAD-S 1.6, learned from r²SCAN without spin), with D3(BJ) added. From 48 choices of reacting atoms it relaxed 224 poses with the bonds half made, tried to climb from 32 of them to saddles, and drove the bonds from 20 other starts, and found 15 paths, repeats included. The choices were of these sorts: Mo goes to a bridging O of the same Al atom; Mo goes to a bridging O that isn't bonded to that Al atom. 3 of the lowest paths were then tried in DFT. The record gives one that runs downhill from the gas if there is one, and otherwise the lowest, preferring those without side reactions. Each saddle has a negative curvature in DFT, and was followed down on both sides. A lower path, or another reaction altogether, may exist. Any barrier between the gas and the path's start wasn't searched for in DFT.", "zero_point_terms": "They are harmonic, from the vibrations of 12 atoms at and around the reacting bonds, with all the others held.", "warnings": "The optimiser's points go through the program's interface for dynamics, which can warn of a trajectory's energy whenever the search jumps to an unrelated structure. A real change of electronic state at a given structure shows against its single point, and is then listed as a doubt."}, "known_errors": ["This sort of step hasn't been checked against measurements on surfaces.", "A search with twice the effort and another seed led DFT to a highest saddle or a product over 0.1 eV lower in 8 of 28 repeated cases (by up to 1.19 eV), and to another sort of outcome in 3. On bare oxides alone, it found a lower one in 4 of 7. A finer k-mesh changed 14 cases' energies by 0.003 eV on average (0.4% of their mean size), and by at most 0.01.", "Molecules and crystals passed our check of the changes between like cases, against measured or tabulated enthalpies, which include the vibrations that these energies lack. r²SCAN+rVV10's mean errors, with their shares of the enthalpies' mean size, were 0.17 eV (5%) for 19 sublimations of halides, 0.10 eV (9%) for 13 gaseous dimers and adducts, 0.31 eV (33%) for 9 gas reactions that each exchange two to four F for Cl (half of it from InF₃ alone) and 0.33 eV (35%) for 4 reactions that form gaseous acetylacetonates. In the first two groups its values mostly lie above the enthalpies. On r²SCAN+rVV10's structures the four shares were 4, 8, 50 and 52% in HSE06-D3(BJ); 11, 10, 39 and 46% in rev-vdW-DF2; 43, 42, 41 and 53% in RPBE; 4, 5, 35 and 24% in ωB97M-V.", "Energies are electronic ones, extrapolated to no smearing, with no zero-point, thermal or entropy terms and no spin–orbit coupling. They hold for this slab and coverage, and the slab's size wasn't varied for this case.", "Products in which the halogen has also taken the site of one of the surface's O weren't sought, so the series leave out the few that turned up. "], "doubts": ["This is one patch of 1.1 nm² of one glass, whose sites differ from each other and from other patches'.", "Some of these results are doubtful; see the notes after them."], "reacting_bonds": {"site_and_mechanism": "Mo goes to a bridging O of the same Al atom", "bonds_to_form": ["F105–Al88", "Mo100–O71"], "bonds_to_break": ["Mo100–F105"], "bonds_free_to_break_or_stay": ["O71–Al88"]}, "outcome": "One saddle was found on the path.", "values": [{"quantity": "barrier", "definition": "The energy of the saddle less that of the adsorbed complex. The path itself starts 0.12 eV above the latter, and no barrier between those two was calculated.", "eV": {"r²SCAN+rVV10": 0.16, "HSE06-D3(BJ)": 0.13, "rev-vdW-DF2": 0.09, "RPBE": 0.01}, "agreement": "The slab's 3 methods with dispersion span 0.07 eV, or 44% of r²SCAN+rVV10's value.", "zero_point_term_to_add_eV": {"r²SCAN+rVV10": -0.03}}, {"quantity": "saddle's energy from the gas", "definition": "The energy of the saddle less that of the reactants apart. It's negative where the saddle lies below the gas's level.", "eV": {"r²SCAN+rVV10": -2.47, "HSE06-D3(BJ)": -2.39, "rev-vdW-DF2": -2.07, "RPBE": -1.24}, "agreement": "The slab's 3 methods with dispersion agree on the sign, and span 0.40 eV, or 16% of r²SCAN+rVV10's value. RPBE, without dispersion, has the same sign as r²SCAN+rVV10.", "zero_point_term_to_add_eV": {"r²SCAN+rVV10": 0.04}}, {"quantity": "reverse barrier", "definition": "The energy of the saddle less that of the path's end.", "eV": {"r²SCAN+rVV10": 0.1, "HSE06-D3(BJ)": 0.19, "rev-vdW-DF2": 0.16, "RPBE": 0.27}, "agreement": "The slab's 3 methods with dispersion span 0.09 eV.", "zero_point_term_to_add_eV": {"r²SCAN+rVV10": 0.01}}, {"quantity": "adsorption energy", "definition": "The energy of the adsorbed complex less that of the reactants apart. It's negative where the gas binds. That state is a chemically bound adduct, with Mo100–O71 formed. Only places near the reacting sites were searched.", "eV": {"r²SCAN+rVV10": -2.63, "HSE06-D3(BJ)": -2.52, "rev-vdW-DF2": -2.16, "RPBE": -1.25}, "agreement": "The slab's 3 methods with dispersion agree on the sign, and span 0.47 eV, or 18% of r²SCAN+rVV10's value. RPBE, without dispersion, has the same sign as r²SCAN+rVV10.", "zero_point_term_to_add_eV": {"r²SCAN+rVV10": 0.07}}, {"quantity": "reaction energy", "definition": "The energy of the path's end less that of the reactants apart. It's negative where the step releases energy. The product is the minimum in which this path ends, and may not be the lowest.", "eV": {"r²SCAN+rVV10": -2.58, "HSE06-D3(BJ)": -2.58, "rev-vdW-DF2": -2.23, "RPBE": -1.51}, "agreement": "The slab's 3 methods with dispersion agree on the sign, and span 0.35 eV, or 14% of r²SCAN+rVV10's value. RPBE, without dispersion, has the same sign as r²SCAN+rVV10.", "zero_point_term_to_add_eV": {"r²SCAN+rVV10": 0.03}}, {"quantity": "reaction energy to the lowest product found", "definition": "The same equation's energy, to a product that DFT relaxed from a given start, which was adapted from a like gas's structure on this face. No path to that product is given. This case's series take this value. Its route or site: Mo goes to a bridging O of the same Al atom. In it O71 is bonded to Al88, Al89 and Mo100; Al88 is bonded to O82, O61, F105 and O71; Mo100 is bonded to F106, F104, F102, O90, O71, F103 and F105; F101 is bonded to Al75. In that product the ligand is mainly on another metal atom than the reacting one.", "eV": {"r²SCAN+rVV10": -3.46, "HSE06-D3(BJ)": -3.32, "rev-vdW-DF2": -2.98, "RPBE": -1.9}, "agreement": "The slab's 3 methods with dispersion agree on the sign, and span 0.48 eV, or 14% of r²SCAN+rVV10's value. RPBE, without dispersion, has the same sign as r²SCAN+rVV10."}], "rate_constants": {"about": "log₁₀ of rates in s⁻¹ over one saddle at one site, by harmonic transition-state theory. Each takes its method's energies, and r²SCAN+rVV10's quantum vibrations of the atoms that the zero-point terms cover, with those under 50 cm⁻¹ raised to that. The spread is that of the methods with dispersion. It isn't the whole error, since tunnelling, other paths, anharmonic motion and the other atoms' entropy are left out. None is given where a barrier is too low for the theory, or from a molecule that the method binds by under 3kT. They haven't been checked against measurements, and aren't rates of growth or etching.", "tables": [{"of": "From the adsorbed complex over the saddle. The molecule can desorb instead, so this doesn't rank gases by how readily they react.", "rates": [{"celsius": 150, "log10_per_second": {"r²SCAN+rVV10": 11.5, "HSE06-D3(BJ)": 11.8, "rev-vdW-DF2": null, "RPBE": null}}, {"celsius": 250, "log10_per_second": {"r²SCAN+rVV10": 11.9, "HSE06-D3(BJ)": 12.1, "rev-vdW-DF2": null, "RPBE": null}}, {"celsius": 350, "log10_per_second": {"r²SCAN+rVV10": 12.1, "HSE06-D3(BJ)": null, "rev-vdW-DF2": null, "RPBE": null}}]}, {"of": "Backwards from the path's end over the saddle.", "rates": [{"celsius": 150, "log10_per_second": {"r²SCAN+rVV10": 10.4, "HSE06-D3(BJ)": 9.3, "rev-vdW-DF2": 9.7, "RPBE": 8.3}, "spread_in_decades": 1.1}, {"celsius": 250, "log10_per_second": {"r²SCAN+rVV10": 10.6, "HSE06-D3(BJ)": 9.8, "rev-vdW-DF2": 10.0, "RPBE": 9.0}, "spread_in_decades": 0.8}, {"celsius": 350, "log10_per_second": {"r²SCAN+rVV10": 10.8, "HSE06-D3(BJ)": 10.1, "rev-vdW-DF2": 10.3, "RPBE": 9.4}, "spread_in_decades": 0.7}]}]}, "notes": ["The bond Mo100–O71 is already made at the path's start, so the reagent is chemically bound there, and any barrier to that bond's forming is unknown."], "states": {"about": "All of these are r²SCAN+rVV10's, unless a key names another method. An atom's number is its place in the cell, and a bonded neighbour is any atom within about 1.3 times the sum of the covalent radii, which at a saddle can be a mere contact. Energies count from the surface before the step, with any arriving gas far away. An imaginary wavenumber is from DFT's curvature along a direction that the optimiser's model gave, so its size is a lower limit. A slab's gap and edges are those of the whole thin slab at its k-points, surface states and underside included, so they aren't the material's own. Where a molecule has no bound empty level, its LUMO is a state of its box. The dipole is the whole cell's, and is positive where its positive end is on top. A bond is called parted once it's over a fifth longer than at first, so its atoms can still be bonded neighbours.", "in_order": [{"state": "the surface before the step", "is": "a minimum", "lengths_Å": {"O71–Al88": 1.67}, "bonded_neighbours_Å": {"O71": "Al88 1.67, Al89 1.77", "Al88": "O71 1.67, O82 1.67, O61 1.76"}, "bader_charges_e": {"O71": -1.68, "Al88": 2.54}, "gap_eV": {"r²SCAN+rVV10": 4.33, "HSE06-D3(BJ)": 5.39}, "band_edges_from_the_vacuum_eV": {"r²SCAN+rVV10": {"highest_filled": -7.2, "lowest_empty": -2.87}, "HSE06-D3(BJ)": {"highest_filled": -8.03, "lowest_empty": -2.64}}, "dipole_e_Å": -0.65}, {"state": "the arriving gas", "is": "a molecule of MoF₆", "lengths_Å": {"Mo100–F105": 1.83}, "bonded_neighbours_Å": {"Mo100": "F103 1.83, F106 1.83, F105 1.83, F101 1.83, F104 1.83, F102 1.83", "F105": "Mo100 1.83"}, "bader_charges_e": {"Mo100": 3.25, "F105": -0.54}, "homo_lumo_gap_eV": {"r²SCAN+rVV10": 4.87, "HSE06-D3(BJ)": 6.23}}, {"state": "the adsorbed complex", "is": "a minimum off the path, the lowest that was found with the gas whole, which may lie at another site", "energy_eV": -2.63, "lengths_Å": {"Mo100–F105": 1.85, "F103–Al88": 1.73, "Mo100–O71": 1.9}, "bonded_neighbours_Å": {"O71": "Al88 1.80, Al89 1.98, Mo100 1.90", "Al88": "O82 1.67, O61 1.76, O71 1.80, F103 1.73", "Mo100": "F106 1.82, F104 1.83, F101 1.83, F105 1.85, F102 2.02, F103 2.23, O71 1.90", "F103": "Al88 1.73, Mo100 2.23", "F105": "Mo100 1.85"}, "bader_charges_e": {"O71": -1.3, "Al88": 2.59, "Mo100": 3.13, "F103": -0.81, "F105": -0.55, "sum over the atoms from the gas": -0.51}, "gap_eV": {"r²SCAN+rVV10": 1.41, "HSE06-D3(BJ)": 2.48}, "dipole_e_Å": -0.85, "other_bonds_since_the_reactants": "Al88–F103 and Al89–F102 formed, and Mo100–F103 parted"}, {"state": "the path's start", "is": "a minimum", "energy_eV": -2.51, "lengths_Å": {"F105–Al88": 1.73, "Mo100–O71": 1.89, "Mo100–F105": 2.25, "O71–Al88": 1.8}, "other_bonds_since_the_reactants": "Al89–F103 formed"}, {"state": "the saddle", "is": "a saddle", "energy_eV": -2.47, "lengths_Å": {"F105–Al88": 1.69, "Mo100–O71": 1.84, "Mo100–F105": 2.6, "O71–Al88": 1.83}, "angles_deg": {"Mo100–F105–Al88": 90, "O71–Al88–F105": 89, "F105–Mo100–O71": 65, "Al88–O71–Mo100": 114}, "imaginary_wavenumber_per_cm": 94, "bonded_neighbours_Å": {"O71": "Al88 1.83, Al89 2.10, Mo100 1.84", "Al88": "O82 1.67, O61 1.76, O71 1.83, F105 1.69", "Mo100": "F106 1.81, F101 1.82, F104 1.83, F102 1.85, F103 2.03, O71 1.84", "F105": "Al88 1.69"}, "bader_charges_e": {"O71": -1.24, "Al88": 2.59, "Mo100": 3.15, "F105": -0.85, "sum over the atoms from the gas": -0.57}, "gap_eV": {"r²SCAN+rVV10": 1.11, "HSE06-D3(BJ)": 2.2}, "dipole_e_Å": -0.77, "other_bonds_since_the_reactants": "Al89–F103 formed"}, {"state": "the path's end", "is": "a minimum", "energy_eV": -2.58, "lengths_Å": {"F105–Al88": 1.65, "Mo100–O71": 1.8, "Mo100–F105": 3.37, "O71–Al88": 1.84}, "bonded_neighbours_Å": {"O71": "Mo100 1.80, Al88 1.84, Al89 2.39", "Al88": "F105 1.65, O82 1.68, O61 1.77, O71 1.84", "Mo100": "O71 1.80, F106 1.81, F101 1.82, F104 1.84, F102 1.84, F103 2.00", "F105": "Al88 1.65"}, "bader_charges_e": {"O71": -1.18, "Al88": 2.59, "Mo100": 3.15, "F105": -0.88, "sum over the atoms from the gas": -0.63}, "gap_eV": {"r²SCAN+rVV10": 1.07, "HSE06-D3(BJ)": 2.17}, "dipole_e_Å": -0.82, "other_bonds_since_the_reactants": "Al89–F103 formed, and O71–Al89 parted"}]}, "structures": {"about": "Positions in Å of the reacting groups and the atoms that hold them, with the vacuum along +z. The minima and saddles are r²SCAN+rVV10's. The slab is periodic in its plane, so two bonded atoms may be printed a cell apart.", "the path's start": "O61 11.10 5.56 14.88; O71 8.88 6.80 16.18; O82 11.54 8.21 15.40; Al88 10.66 6.89 15.93; Al89 7.59 5.62 15.19; Mo100 8.50 6.69 18.02; F101 9.08 5.00 18.39; F102 7.50 8.21 17.70; F103 7.07 5.66 17.00; F104 7.21 6.33 19.26; F105 10.72 6.70 17.65; F106 9.33 7.65 19.33", "the saddle": "O61 11.11 5.56 14.87; O71 8.91 6.84 16.22; O82 11.52 8.20 15.37; Al88 10.73 6.86 15.99; Al89 7.59 5.60 15.17; Mo100 8.37 6.86 17.98; F101 8.98 5.26 18.61; F102 7.36 8.34 17.51; F103 7.04 5.69 16.98; F104 7.01 6.63 19.19; F105 10.92 6.58 17.64; F106 9.32 7.93 19.07", "the path's end": "O61 11.11 5.57 14.85; O71 9.04 6.96 16.38; O82 11.51 8.20 15.38; Al88 10.85 6.82 16.09; Al89 7.56 5.56 15.12; Mo100 8.15 7.13 17.93; F101 8.98 5.77 18.82; F102 7.16 8.54 17.28; F103 7.07 5.76 16.95; F104 6.74 6.89 19.09; F105 11.41 6.33 17.57; F106 9.22 8.31 18.80"}, "notes_on_the_results": {"doubts": ["In the adsorbed complex a ligand has all but passed to the reacting atom, so the adsorption energy includes most of its transfer."]}, "run_times": ["search for a molecule's low forms with the learned potential OrbMol-v2 (7 atoms): 17 s on 8 vCPUs (Intel Xeon).", "search for the step's paths with the learned potential PET-MAD and D3(BJ) (106 atoms): 4,229 s on 16 vCPUs (AMD EPYC).", "r²SCAN+rVV10 relaxation, with the learned potential PET-MAD choosing the steps, 9 runs (99 to 106 atoms): 48 to 327 s each on 16 vCPUs (AMD EPYC, AMD EPYC 9755, Intel Xeon).", "r²SCAN+rVV10 single point, with a search for lower electronic states, 12 runs (99 to 106 atoms): 45 to 188 s each on 16 vCPUs (AMD EPYC, AMD EPYC 9755, Intel Xeon, Intel Xeon 6975P-C).", "r²SCAN+rVV10 relaxation of a molecule in the DFT code, with the learned potential PET-MAD choosing the steps (7 atoms): 23 s on 8 vCPUs (AMD EPYC).", "r²SCAN+rVV10 single point of a molecule in the DFT code, with a search for lower electronic states (7 atoms): 30 s on 8 vCPUs (AMD EPYC).", "r²SCAN+rVV10 search for saddles and their ends in the DFT code, with the learned potential PET-MAD choosing the steps (106 atoms): 548 s on 16 vCPUs (Intel Xeon).", "search for the lowest product with the learned potential PET-MAD and D3(BJ) (106 atoms): 523 s on 16 vCPUs (Intel Xeon).", "rev-vdW-DF2 single point, with a search for lower electronic states, 3 runs (99 to 106 atoms): 32 to 75 s each on 16 vCPUs (AMD EPYC, AMD EPYC 9755).", "RPBE single point, with a search for lower electronic states, 3 runs (99 to 106 atoms): 17 to 38 s each on 16 vCPUs (AMD EPYC, AMD EPYC 9755, Intel Xeon).", "HSE06-D3(BJ) single point, with a search for lower electronic states, 2 runs (106 atoms): 13 to 14 s each on one H100.", "ωB97M-V single point, with a search for lower electronic states (106 atoms): 22 s on one H100.", "rev-vdW-DF2 single point of a molecule in the DFT code, with a search for lower electronic states (7 atoms): 23 s on 8 vCPUs (Intel Xeon).", "RPBE single point of a molecule in the DFT code, with a search for lower electronic states (7 atoms): 14 s on 8 vCPUs (Intel Xeon).", "HSE06-D3(BJ) single point of a molecule in the DFT code, with a search for lower electronic states (7 atoms): 9 s on one H200.", "HSE06-D3(BJ) single point, with a search for lower electronic states (99 atoms): 11 s on one H200.", "rev-vdW-DF2 single points on 3 structures in the DFT code, with a search for lower electronic states (106 atoms): 116 s on 16 vCPUs (AMD EPYC).", "RPBE single points on 3 structures in the DFT code, with a search for lower electronic states (106 atoms): 104 s on 16 vCPUs (AMD EPYC).", "HSE06-D3(BJ) single points on 3 structures in the DFT code, with a search for lower electronic states (106 atoms): 39 s on one H100.", "r²SCAN+rVV10 force constants by finite differences in the DFT code, 4 runs (99 to 106 atoms): 190 to 1,094 s each on 16 vCPUs (AMD EPYC, Intel Xeon).", "r²SCAN+rVV10 force constants by finite differences in the DFT code (7 atoms): 143 s on 8 vCPUs (AMD EPYC)."]}